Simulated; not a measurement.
{"formula": "Zn2Fe7O12", "space_group": "I4_1/amd", "property": "Bader charges", "method": {"name": "r²SCAN+U (U = 2.5 eV on Fe), with Bader's analysis of the density", "program": "our DFT code", "known_error": "In our tests on over 100 crystals, our DFT code's and VASP's mean charges of an element differed by 0.01 e in the median, and by about 0.3 e at most, in perchlorates, where our DFT code's match a calculation with all the electrons."}, "notes": ["Sites are numbered by element in the order of the structure's list, and are given only where an element's atoms differ by 0.05 e or more.", "A Bader charge is not an oxidation state: in a salt it's usually smaller, and in an alloy it also counts how the atoms share the space.", "Our own script averages the atoms' charges, and gives any maximum of the density on a bond between two like atoms of a non-metal or metalloid to those atoms.", "The remaining notes are on the crystal's structure and ground state.", "In our tests on oxides, the gap in r²SCAN with a U missed measured ones by 0.5 eV on average, and was about as often too wide as too narrow.", "r²SCAN+U can choose the wrong magnetic order, or give one to a crystal that really has none."], "structure": {"origin_choice": 2, "cell": {"a": 5.968, "c": 25.561}, "sites": [["Zn", "8e", 0, 0.25, 0.2082], ["Fe", "4a", 0, 0.75, 0.125], ["Fe", "8c", 0, 0, 0], ["Fe", "16h", 0, 0.0003, 0.333], ["O", "16h", 0, 0.0184, 0.4129], ["O", "16h", 0, 0.0183, 0.7467], ["O", "16h", 0, 0.0199, 0.079]], "relaxed_in": "r²SCAN+U (U = 2.5 eV on Fe)", "starting_structure": "a calculated one from the Materials Project"}, "values": {"mean_charges_e": {"Zn": 1.34, "Fe": 1.85, "O": -1.3}, "charges_of_unlike_sites_e": {"Fe1": 1.46, "Fe2": 1.91, "Fe3": 1.91}, "mean_basin_volumes_Å3": {"Zn": 10.8, "Fe": 8.1, "O": 12.5}}, "ground_state": {"method": "r²SCAN+U", "program": "our DFT code", "energy_above_hull_meV_per_atom": 6, "magnetic_order": "ferrimagnetic"}, "run_times": {"this_property": ["Our DFT code, r²SCAN+U single point with Bader charges (42 atoms, 100 k-points, spin-polarised): 76 s on 16 vCPUs (AMD EPYC)."]}}